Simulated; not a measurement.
{"formula": "Mg3CrRh4", "space_group": "P4/mmm", "property": "plasma frequency and Fermi velocity", "method": {"name": "r²SCAN", "program": "The DFT code and BoltzTraP2 26.3.1", "known_error": "In our tests on 28 metals, its plasma frequencies missed the measured ones by 13% in the median and were mostly too high, most of all in the magnets Fe and FeSn, at 1.7 and 2.6 times the measured."}, "notes": ["BoltzTraP2 interpolated the bands from 1590 irreducible k-points. The sums over the Fermi surface are at 300 K, without spin–orbit coupling. The plasma frequency is Drude's, unscreened. All electrons are taken to have one mean free path λ, which isn't calculated. Correlations that make electrons heavier are left out.", "These are the figures of the magnetic order that is given, and can change much with that order.", "The remaining notes are on the crystal's structure and ground state.", "r²SCAN puts the magnetic metals Cr, Fe and Co too low in energy beside many of their compounds, so one that has been made can seem unstable, most of all where that element is among its competing phases.", "r²SCAN can give a metal moments that are too large, or that the real one lacks, and can choose the wrong order."], "values": {"plasma_frequency_eV": 4.82, "rms_fermi_velocity_1e5_m_per_s": 5.54, "resistivity_times_mean_free_path_1e-16_ohm_m2": 12.2, "lowest_plasma_frequency_eV": 4.76, "highest_plasma_frequency_eV": 4.94, "resistivity_times_mean_free_path_along_best_axis_1e-16_ohm_m2": 11.5, "resistivity_times_mean_free_path_along_worst_axis_1e-16_ohm_m2": 12.6}, "structure": {"cell": {"a": 4.318, "c": 6.154}, "sites": [["Mg", "1a", 0, 0, 0], ["Mg", "1b", 0, 0, 0.5], ["Mg", "1c", 0.5, 0.5, 0], ["Cr", "1d", 0.5, 0.5, 0.5], ["Rh", "4i", 0, 0.5, 0.2584]], "relaxed_in": "r²SCAN", "starting_structure": "a guess, made by putting other elements into another crystal's structure, and relaxing or resizing it with learned potentials"}, "ground_state": {"method": "r²SCAN", "program": "dft", "energy_above_hull_meV_per_atom": 6, "magnetic_order": "antiferromagnetic"}, "notes_on_the_results": {"notes": ["The plasma frequency is 4.76 eV in the ab plane and 4.94 along c, with a root mean square of 4.82. On their own k-mesh, these sums have 0.42 states per eV and atom at the Fermi level.", "The resistivity times λ is 12.6 × 10⁻¹⁶ Ω m² in the ab plane and 11.5 along c, with a harmonic mean of 12.2.", "The remaining notes are on the crystal's structure and ground state.", "The crystal lies 6 meV per atom above another structure of this formula, one from our own calculations in space group P4/mmm too but with its atoms arranged differently."]}, "run_times": {"this_property": ["r²SCAN single point with band energies, 10 runs (16 atoms, 392 k-points, spin-polarised): from 21 s (bands at 46 k-points) to 79 s (bands at 398 k-points) on 16 vCPUs (AMD EPYC), summing to 7.9 min.", "BoltzTraP2, band interpolation and Boltzmann transport, 4 runs (16 atoms, 20 bands): from 8 s (46 irreducible k-points) to 24 s (1,590 irreducible k-points) on 4 vCPUs (AMD EPYC), summing to 55 s.", "Together these used 2.2 vCPU-hours."]}}